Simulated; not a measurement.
{"material": "amorphous SiO₂/largely crystalline HfO₂ with an oxide layer of 50% Mg and 50% W, at 3.6×10¹⁴ cations/cm²", "family": "thinner and thicker dipole layers between amorphous silica and largely crystalline hafnia", "design": {"dopant": "Mg", "codopant": "W", "share": 50, "cations": 4}, "added_cations_1e14_per_cm2": {"Mg": 1.81, "W": 1.81}, "method": "Learned potentials made this structure. NEP89 quenched the two films, and PET-MAD relaxed them, and then, with every mass set to 25 u, melted the middle of the stack at 5000 K, held it at 3200 K for 4.5 ps, cooled it to 1400 K in 9 ps and then to 100 K, and relaxed it. r²SCAN at 500 eV (PAW, Γ point, dipole correction) then relaxed it for up to 12 steps, towards 0.12 eV/Å. Atoms tagged 0 stayed where the potentials put them, and those tagged 2 moved as one body. The undoped stacks' and crystalline oxides' values were calculated beforehand in the DFT code, with the same PAW files. A threshold shift is the vacuum step of a blank, which is the same stack with a layer of HfO₂, less this stack's. The blank's layer has as many cations as this one. What HSE06 adds to the blank is taken from a blank with eight. No cell was tested for whether bonds still join the silica to the hafnia.", "check_against_measurements": "At this dose the method failed its check. With La, Al and Y, mean shifts from the blank were 0.165 V off, where predicting no shift gives 0.166, though the three came out in the measured order. From the stack with no layer, which wasn't the check's zero, they were 0.05 V off. The measured values were interpolated or scaled from other doses, and the other elements and quantities are unchecked at this one. Measured with Mg alone, in other stacks: −0.2 V (Ritzenthaler et al., ICICDT 2015) and −0.5 V (Sato et al., VLSI Symposium 2008), both at unknown doses. No measured shift was compared for W.", "limits": "There is no silicon channel, gate metal or fixed charge, and the layer was put at the interface by hand. The potentials have no explicit long-range electrostatics. PET-MAD's energies favour large dipoles more than r²SCAN's do, so it probably exaggerates differences between layers. The slab's free faces can set its gap. The melt's height is fixed by an assumed volume for each oxide, which the added thickness mostly repeats.", "note": "This is one small glass. Its step scatters from glass to glass by 0.6 to 1.2 V, depending on the layer, so only the mean of many is a prediction. A state's shares are as the DFT code divides it among the atoms, and another division would give other shares.", "zero_of_the_shifts": "The blank only adds HfO₂ to HfO₂, which should shift nothing, yet its vacuum step lies 0.21 ± 0.05 V from that of the stack with no layer, for an unknown cause. So the zero of these shifts is unsure by about that much, and those from the blank were mostly more negative than the measured ones.", "threshold_shift_of_all_cells_V": {"mean": -0.209, "standard_error": 0.069, "cells": 128, "mean_from_the_stack_with_no_layer": 0.004}, "r2SCAN": {"vacuum_step_hafnia_less_silica_eV": -0.577, "slab_gap_eV": 2.879, "highest_filled_state_shares": {"Si": 0.04, "O": 0.94, "Hf": 0.01, "W": 0.0, "Mg": 0.01}, "lowest_empty_state_shares": {"Si": 0.02, "O": 0.37, "Hf": 0.08, "W": 0.52, "Mg": 0.01}, "threshold_shift_V": -0.825, "largest_force_left_eV_per_angstrom": 0.231, "dopants": {"Mg": {"effective_coordination_number": 5.01, "oxygen_bond_angstrom": 2.109, "share_of_its_oxygens_on_Si": 0.36, "share_of_its_oxygens_on_Hf": 0.45}, "W": {"effective_coordination_number": 4.64, "oxygen_bond_angstrom": 1.837, "share_of_its_oxygens_on_Si": 0.2, "share_of_its_oxygens_on_Hf": 0.6}}, "Si_O_Si_bridges": 43, "oxygens_on_one_Si": 9, "O_O_bonds": 0}, "structure_from_the_learned_potentials": {"cell_angstrom": [10.5, 10.5, 28.0], "elements": "Si O O Si Si Si Si O O Si Si O Si O O O O O O Si O O Si O O O O Si O Si O Si O O O O O O Si O O O Si O Si O Si Si O Si O Si Si O O Si O O O O O O O Si O Si O O O O O O O O O Hf Hf Hf O O O Hf O Hf O Hf O Hf Hf Hf O O O Hf O O Hf Hf O O Hf Hf O O O Hf O O Hf O O Hf O O O O O Hf Hf O O Hf O O Hf O O Hf Hf O O O O O O O O O O O Hf O O O O O W O Mg O Mg O O W O O", "tags": "000110000011010101110110011001011111011101001111100011011110010010101010121212222212222122112112112121211122111211212122112212222111211211211122111111111111", "positions_angstrom": [[0.76, 0.581, 5.902], [4.452, 4.374, 8.067], [8.65, 3.185, 6.791], [2.038, 3.784, 13.231], [8.932, 5.557, 10.012], [4.683, 7.5, 6.601], [5.706, 1.906, 5.994], [0.191, 9.733, 6.608], [2.17, 0.05, 5.249], [8.631, 1.666, 6.201], [3.878, 7.939, 12.16], [4.024, 7.86, 10.51], [9.533, 9.768, 7.751], [0.846, 6.872, 17.742], [4.379, 6.017, 5.988], [8.386, 4.682, 11.259], [1.183, 1.844, 6.827], [1.668, 0.745, 10.569], [6.048, 4.537, 12.401], [8.256, 0.117, 12.356], [5.341, 3.475, 5.729], [5.249, 10.426, 9.788], [4.892, 5.187, 13.383], [3.704, 10.429, 7.504], [3.813, 7.754, 7.957], [6.818, 0.656, 11.747], [10.11, 6.539, 10.559], [9.352, 4.511, 7.394], [2.787, 3.875, 6.091], [8.539, 7.816, 13.28], [4.206, 8.718, 5.61], [7.589, 5.038, 12.628], [10.243, 10.067, 9.155], [7.54, 6.637, 12.778], [8.271, 4.47, 14.044], [8.328, 0.533, 13.913], [7.197, 1.58, 5.451], [5.207, 9.076, 12.159], [3.401, 3.967, 9.205], [4.528, 6.681, 12.92], [8.646, 0.603, 7.444], [2.144, 2.966, 11.795], [1.56, 3.396, 7.038], [2.054, 3.38, 8.583], [3.222, 7.085, 9.374], [0.822, 4.839, 13.42], [0.924, 7.446, 10.867], [2.863, 1.717, 11.094], [1.657, 7.48, 9.384], [7.62, 7.162, 7.75], [9.89, 1.242, 5.208], [4.726, 0.668, 8.534], [5.363, 10.496, 11.492], [4.064, 0.937, 11.842], [8.622, 8.436, 7.746], [0.231, 10.421, 10.654], [7.713, 6.53, 9.317], [3.837, 2.402, 9.825], [3.532, 4.332, 13.381], [9.582, 4.357, 8.99], [0.354, 4.46, 6.759], [0.539, 8.984, 11.33], [4.675, 0.869, 5.274], [4.265, 4.461, 6.443], [9.551, 0.682, 11.478], [3.661, 10.243, 5.879], [3.248, 5.456, 9.829], [8.454, 5.859, 7.165], [10.029, 7.348, 13.443], [5.608, 1.663, 7.611], [8.296, 9.019, 12.195], [6.298, 7.531, 6.862], [5.381, 4.764, 19.177], [6.515, 1.577, 22.789], [10.028, 8.872, 19.067], [5.077, 1.576, 21.264], [8.245, 10.217, 18.696], [10.333, 5.071, 21.259], [6.189, 10.324, 20.977], [8.96, 5.07, 22.728], [3.664, 6.831, 20.784], [10.327, 1.575, 21.261], [7.731, 5.485, 18.674], [5.075, 8.577, 21.269], [3.662, 10.329, 20.781], [7.662, 10.324, 22.362], [8.922, 3.315, 20.776], [5.992, 6.727, 18.526], [7.665, 6.823, 22.362], [7.666, 3.32, 22.36], [2.405, 4.702, 18.874], [6.835, 3.534, 17.059], [3.704, 8.581, 22.741], [10.29, 4.221, 15.046], [6.508, 6.789, 16.566], [8.915, 6.825, 20.777], [4.385, 10.267, 18.555], [2.527, 7.006, 18.713], [1.263, 8.576, 22.789], [10.198, 4.968, 19.2], [2.412, 6.825, 22.366], [0.821, 3.342, 18.642], [6.198, 3.324, 20.968], [9.241, 5.514, 16.343], [2.599, 9.053, 18.699], [3.902, 3.422, 18.438], [0.949, 3.323, 20.969], [6.521, 5.072, 22.789], [2.391, 1.94, 16.115], [2.1, 8.584, 15.585], [7.819, 1.622, 18.902], [2.414, 3.323, 22.363], [9.547, 2.342, 15.21], [3.008, 0.745, 14.495], [0.942, 6.825, 20.976], [5.194, 8.494, 19.249], [0.94, 10.326, 20.975], [9.469, 6.692, 18.292], [2.41, 10.326, 22.365], [8.956, 8.575, 22.732], [0.245, 10.153, 14.156], [6.93, 8.761, 16.264], [3.705, 1.576, 22.738], [3.671, 3.322, 20.78], [7.236, 3.491, 18.973], [6.19, 6.826, 20.978], [1.269, 5.073, 22.789], [10.326, 8.576, 21.261], [5.082, 5.073, 21.265], [3.577, 0.148, 16.763], [0.831, 3.558, 16.694], [0.652, 0.656, 16.562], [8.912, 10.326, 20.775], [7.758, 8.123, 18.189], [6.301, 10.165, 17.713], [6.516, 8.574, 22.792], [4.965, 1.706, 19.151], [10.477, 1.533, 19.19], [1.263, 1.579, 22.79], [2.395, 1.998, 18.329], [7.222, 5.019, 15.86], [3.84, 3.196, 16.515], [3.709, 5.074, 22.734], [8.956, 1.57, 22.734], [5.577, 5.102, 14.816], [3.081, 8.914, 13.273], [3.432, 9.592, 15.068], [4.136, 6.613, 17.753], [1.015, 10.314, 18.561], [8.689, 10.172, 16.604], [1.126, 8.328, 13.582], [2.063, 7.139, 11.982], [1.577, 2.81, 14.44], [9.744, 0.544, 15.299], [7.971, 8.326, 14.716], [5.127, 9.0, 15.355]]}, "structure_after_r2SCAN": {"cell_angstrom": [10.5, 10.5, 28.0], "elements": "Si O O Si Si Si Si O O Si Si O Si O O O O O O Si O O Si O O O O Si O Si O Si O O O O O O Si O O O Si O Si O Si Si O Si O Si Si O O Si O O O O O O O Si O Si O O O O O O O O O Hf Hf Hf O O O Hf O Hf O Hf O Hf Hf Hf O O O Hf O O Hf Hf O O Hf Hf O O O Hf O O Hf O O Hf O O O O O Hf Hf O O Hf O O Hf O O Hf Hf O O O O O O O O O O O Hf O O O O O W O Mg O Mg O O W O O", "tags": "000110000011010101110110011001011111011101001111100011011110010010101010121212222212222122112112112121211122111211212122112212222111211211211122111111111111", "positions_angstrom": [[0.76, 0.581, 5.902], [4.452, 4.374, 8.067], [8.65, 3.185, 6.791], [2.003, 3.857, 12.889], [8.852, 5.534, 9.962], [4.683, 7.5, 6.601], [5.706, 1.906, 5.994], [0.191, 9.733, 6.608], [2.17, 0.05, 5.249], [8.631, 1.666, 6.201], [4.253, 8.063, 12.137], [4.027, 7.825, 10.543], [9.533, 9.768, 7.751], [0.679, 6.906, 17.472], [4.379, 6.017, 5.988], [8.292, 4.633, 11.172], [1.183, 1.844, 6.827], [1.781, 0.586, 10.578], [5.947, 4.575, 12.261], [8.358, 0.019, 12.254], [5.341, 3.475, 5.729], [5.366, 10.301, 9.661], [4.846, 5.223, 13.301], [3.704, 10.429, 7.504], [3.813, 7.754, 7.957], [7.037, 0.629, 11.479], [9.971, 6.578, 10.44], [9.352, 4.511, 7.394], [2.787, 3.875, 6.091], [8.603, 7.711, 13.248], [4.206, 8.718, 5.61], [7.501, 4.999, 12.532], [10.278, 10.04, 9.143], [7.53, 6.594, 12.734], [8.166, 4.372, 13.918], [8.189, 0.44, 13.8], [7.197, 1.58, 5.451], [5.525, 9.095, 12.052], [3.419, 3.918, 9.198], [4.689, 6.803, 12.988], [8.646, 0.603, 7.444], [2.406, 2.939, 11.537], [1.56, 3.396, 7.038], [2.054, 3.38, 8.583], [3.252, 7.03, 9.395], [0.543, 4.562, 12.844], [0.885, 7.278, 10.815], [2.999, 1.559, 10.982], [1.672, 7.334, 9.352], [7.62, 7.162, 7.75], [9.89, 1.242, 5.208], [4.726, 0.668, 8.534], [5.576, 10.494, 11.307], [4.269, 0.897, 11.733], [8.622, 8.436, 7.746], [0.323, 10.3, 10.639], [7.614, 6.496, 9.284], [3.875, 2.109, 9.57], [3.379, 4.626, 13.103], [9.582, 4.357, 8.99], [0.354, 4.46, 6.759], [0.598, 8.852, 11.276], [4.675, 0.869, 5.274], [4.265, 4.461, 6.443], [9.7, 0.607, 11.49], [3.661, 10.243, 5.879], [3.329, 5.39, 9.876], [8.454, 5.859, 7.165], [10.038, 7.11, 13.492], [5.608, 1.663, 7.611], [8.444, 8.915, 12.136], [6.298, 7.531, 6.862], [5.2, 4.767, 18.911], [6.283, 1.584, 22.54], [9.847, 8.909, 18.828], [4.845, 1.583, 21.014], [8.078, 10.186, 18.469], [10.101, 5.078, 21.01], [5.958, 10.332, 20.727], [8.728, 5.077, 22.478], [3.432, 6.838, 20.534], [10.095, 1.582, 21.011], [7.488, 5.452, 18.137], [4.843, 8.584, 21.02], [3.43, 10.336, 20.532], [7.431, 10.331, 22.112], [8.69, 3.322, 20.526], [5.784, 6.756, 18.226], [7.433, 6.83, 22.112], [7.434, 3.327, 22.11], [2.161, 4.725, 18.633], [6.866, 3.352, 16.789], [3.472, 8.588, 22.492], [10.202, 4.193, 14.659], [6.268, 6.865, 16.262], [8.684, 6.832, 20.527], [4.23, 10.284, 18.303], [2.338, 7.032, 18.464], [1.031, 8.583, 22.539], [9.941, 4.972, 18.925], [2.181, 6.832, 22.116], [0.59, 3.352, 18.372], [5.966, 3.331, 20.719], [9.164, 5.522, 16.07], [2.43, 9.083, 18.422], [3.674, 3.447, 18.244], [0.717, 3.33, 20.719], [6.289, 5.079, 22.54], [2.221, 1.984, 15.888], [2.158, 8.484, 15.282], [7.524, 1.557, 18.803], [2.182, 3.33, 22.113], [9.706, 2.226, 14.712], [2.715, 0.748, 14.205], [0.71, 6.832, 20.726], [4.984, 8.496, 19.003], [0.708, 10.333, 20.726], [9.298, 6.658, 17.922], [2.178, 10.334, 22.116], [8.724, 8.582, 22.482], [0.122, 9.944, 14.016], [6.793, 8.8, 15.996], [3.474, 1.583, 22.488], [3.439, 3.329, 20.53], [7.044, 3.413, 18.723], [5.958, 6.833, 20.728], [1.037, 5.08, 22.539], [10.095, 8.583, 21.012], [4.85, 5.08, 21.015], [3.446, 0.172, 16.479], [0.615, 3.511, 16.424], [0.557, 0.611, 16.366], [8.68, 10.333, 20.525], [7.579, 8.12, 17.943], [6.097, 10.147, 17.452], [6.284, 8.582, 22.542], [4.754, 1.727, 18.903], [10.224, 1.549, 18.926], [1.031, 1.586, 22.54], [2.174, 2.021, 18.099], [7.145, 5.003, 15.796], [3.702, 3.172, 16.332], [3.477, 5.081, 22.484], [8.724, 1.577, 22.485], [5.491, 4.93, 14.722], [3.15, 8.947, 12.96], [3.345, 9.677, 14.812], [3.929, 6.613, 17.493], [0.826, 10.337, 18.339], [8.544, 10.248, 16.438], [1.187, 8.089, 13.398], [1.854, 6.816, 11.964], [1.69, 3.046, 14.25], [9.68, 0.454, 15.083], [8.05, 8.3, 14.648], [5.101, 9.221, 14.949]]}, "run_times": ["melt and quench of 2 cells with the learned potential PET-MAD, 64 runs (156 atoms): 2,168 to 6,032 s each on 4 vCPUs (AMD EPYC, Intel Xeon).", "r²SCAN relaxation, 128 runs (156 atoms): 76 to 901 s each on 16 vCPUs (AMD EPYC, Intel Xeon).", "HSE06 single point, 4 runs (156 atoms): 387 to 695 s each on 16 vCPUs (AMD EPYC)."]}